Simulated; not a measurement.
{"conductor": "RhAl (CsCl type)", "space_group": "Pm-3m (221)", "shape": "a free-standing (110) film", "atoms_in_the_bare_cut's_repeat": "Al9Rh9", "nominal_thickness_nm_at_r²SCAN's_lattice": 1.89, "series": ["The (110) films of RhAl (CsCl type)", "Conductors' bare films of about 1.8 nm in thickness"], "about": "The ballistic conductance counts the channels that are open along the current, with the atoms at rest. It's the most that this perfect periodic structure could pass, with ideal contacts, and isn't a resistivity: a real line conducts far less once it's longer than a mean free path, and roughness can scatter its surface's states most.", "method": "Plane-wave PAW DFT in VASP, in r²SCAN, PBEsol, RPBE and PBEsol+SOC, at 450 eV, with the datasets Al and Rh_pv, about 15 Å of vacuum and no dipole correction. The structure is r²SCAN's, and in PBEsol and RPBE it's scaled evenly to that method's own bulk volume, without being relaxed again. PBEsol+SOC adds spin–orbit coupling to PBEsol's converged potential, without further self-consistency. The self-consistent run, which gives the work function, has a Gaussian smearing of 0.06 eV, and k-points that span 60 Å or more. In its fixed potential we took the bands and their slopes at 176 k-points in r²SCAN. Our own script then continued each level linearly across its cell of that mesh, found the chemical potential at 300 K, and averaged the number of open channels over the electrons' energies. The bulk's values are calculated likewise, along the same direction. The nominal thickness is that of a layer that holds the conductor's atoms at the bulk's mean volume for an atom. The excess energy is at 0 K, over as much of the bulk crystal as its atoms make. 1 fΩ m² is 10⁻¹⁵ Ω m², and one quantum is 77.5 µS.", "structure_found_by": "It's a flat cut through the crystal. It keeps r²SCAN's bulk lattice along its plane, in the shortest repeat. PBEsol relaxed all its atoms, both as cut and from a shaken start with no symmetry. The shaken one ended no lower, to within 7 meV, so r²SCAN then relaxed the other. Longer repeats and other packings weren't searched, so it needn't be the lowest form, and a real film might reconstruct or break up. r²SCAN's relaxation has 0.1 eV of smearing, and k-points that span 40 Å or more. With those it also tried a start with parallel moments and one with mixed signs. No moment of 0.1 μB stayed that lowers the cell by 3 meV, so the final runs start with no spin.", "tests": "Our sums gave free electrons' exact conductance within 1% in one, two and three dimensions, but they can miscount at a node or a small gap, usually upwards, unless the mesh there is very fine. Several metals' bulk conductances are within about 1% of those that a second code, our DFT code, gave by another method, and CoSi's and CuAl2's within 3%. A finer mesh moved most tested bulks' by at most about 1%. In seven films, of Cu, Ru, Mo, NiAl, MoP, CoSi and NbAs, a cutoff of 600 eV, 5 Å more vacuum, denser k-points or a finer mesh for the bands moved r²SCAN's conductance by at most 1.1%, its excess energy by 0.4% and its work function by 0.03 eV (0.7%). ", "lab_check": "The conductance hasn't been checked against measurements. The work functions missed our check, on 24 clean faces of ten elements, in films of 1.5 nm or more, against Derry, Kern and Worth's recommended values (as arXiv:1902.07811 quotes them). On average r²SCAN's were 0.28 eV (5.9%) off, PBEsol's 0.20 eV (4.2%) and RPBE's 0.41 eV (8.7%), mostly too low, where our mark was 5%. Their changes between faces were 38 to 43% off, against a mark of 35%, though about 89% had the right sign.", "results": {"r²SCAN": {"ballistic_conductance_along": {"[001]": {"in_quanta_of_2e2_over_h_per_nm_of_width": 12.8, "per_area_of_the_cross_section_per_fOhm_m2": 0.525, "the_bulk's_per_fOhm_m2": 0.469, "over_the_bulk's": 1.12, "quanta_with_the_chemical_potential_shifted_by_eV": {"-0.2": 11.9, "-0.1": 12.4, "+0.1": 13.1, "+0.2": 14.0}, "conductivity_over_the_bulk's_if_all_states_had_one_lifetime": 0.915}, "[1-10]": {"in_quanta_of_2e2_over_h_per_nm_of_width": 8.18, "per_area_of_the_cross_section_per_fOhm_m2": 0.335, "the_bulk's_per_fOhm_m2": 0.412, "over_the_bulk's": 0.813, "quanta_with_the_chemical_potential_shifted_by_eV": {"-0.2": 8.58, "-0.1": 7.99, "+0.1": 8.83, "+0.2": 10.2}, "conductivity_over_the_bulk's_if_all_states_had_one_lifetime": 0.699}}, "density_of_states_at_the_chemical_potential_per_eV_and_atom_of_the_conductor": 0.264, "the_bulk's_density_of_states": 0.217, "work_function_eV": 4.95, "excess_energy_eV_per_atom": 0.171, "excess_energy_per_nominal_surface_J_m2": 1.97}, "PBEsol": {"lengths_scaled_by": 0.9982, "ballistic_conductance_along": {"[001]": {"in_quanta_of_2e2_over_h_per_nm_of_width": 13.2, "per_area_of_the_cross_section_per_fOhm_m2": 0.541, "the_bulk's_per_fOhm_m2": 0.482, "over_the_bulk's": 1.12, "quanta_with_the_chemical_potential_shifted_by_eV": {"-0.2": 12.5, "-0.1": 12.6, "+0.1": 13.5, "+0.2": 14.1}, "conductivity_over_the_bulk's_if_all_states_had_one_lifetime": 0.911}, "[1-10]": {"in_quanta_of_2e2_over_h_per_nm_of_width": 8.12, "per_area_of_the_cross_section_per_fOhm_m2": 0.333, "the_bulk's_per_fOhm_m2": 0.423, "over_the_bulk's": 0.787, "quanta_with_the_chemical_potential_shifted_by_eV": {"-0.2": 8.6, "-0.1": 7.86, "+0.1": 9.05, "+0.2": 10.8}, "conductivity_over_the_bulk's_if_all_states_had_one_lifetime": 0.672}}, "density_of_states_at_the_chemical_potential_per_eV_and_atom_of_the_conductor": 0.278, "the_bulk's_density_of_states": 0.233, "work_function_eV": 4.98, "excess_energy_eV_per_atom": 0.175, "excess_energy_per_nominal_surface_J_m2": 2.02}, "RPBE": {"lengths_scaled_by": 1.0138, "ballistic_conductance_along": {"[001]": {"in_quanta_of_2e2_over_h_per_nm_of_width": 13.2, "per_area_of_the_cross_section_per_fOhm_m2": 0.531, "the_bulk's_per_fOhm_m2": 0.479, "over_the_bulk's": 1.11, "quanta_with_the_chemical_potential_shifted_by_eV": {"-0.2": 11.7, "-0.1": 12.5, "+0.1": 13.5, "+0.2": 14.1}, "conductivity_over_the_bulk's_if_all_states_had_one_lifetime": 0.893}, "[1-10]": {"in_quanta_of_2e2_over_h_per_nm_of_width": 8.36, "per_area_of_the_cross_section_per_fOhm_m2": 0.337, "the_bulk's_per_fOhm_m2": 0.42, "over_the_bulk's": 0.804, "quanta_with_the_chemical_potential_shifted_by_eV": {"-0.2": 8.6, "-0.1": 8.16, "+0.1": 9.33, "+0.2": 11.2}, "conductivity_over_the_bulk's_if_all_states_had_one_lifetime": 0.701}}, "density_of_states_at_the_chemical_potential_per_eV_and_atom_of_the_conductor": 0.3, "the_bulk's_density_of_states": 0.254, "work_function_eV": 4.74, "excess_energy_eV_per_atom": 0.143, "excess_energy_per_nominal_surface_J_m2": 1.6}, "PBEsol+SOC": {"lengths_scaled_by": 0.9982, "ballistic_conductance_along": {"[001]": {"in_quanta_of_2e2_over_h_per_nm_of_width": 13.1, "per_area_of_the_cross_section_per_fOhm_m2": 0.536, "the_bulk's_per_fOhm_m2": 0.478, "over_the_bulk's": 1.12, "quanta_with_the_chemical_potential_shifted_by_eV": {"-0.2": 12.4, "-0.1": 12.5, "+0.1": 13.3, "+0.2": 13.9}, "conductivity_over_the_bulk's_if_all_states_had_one_lifetime": 0.903}, "[1-10]": {"in_quanta_of_2e2_over_h_per_nm_of_width": 7.95, "per_area_of_the_cross_section_per_fOhm_m2": 0.326, "the_bulk's_per_fOhm_m2": 0.422, "over_the_bulk's": 0.773, "quanta_with_the_chemical_potential_shifted_by_eV": {"-0.2": 8.47, "-0.1": 7.74, "+0.1": 8.79, "+0.2": 10.4}, "conductivity_over_the_bulk's_if_all_states_had_one_lifetime": 0.64}}, "density_of_states_at_the_chemical_potential_per_eV_and_atom_of_the_conductor": 0.281, "the_bulk's_density_of_states": 0.234}}, "agreement_on_the_conductance_per_area": {"[001]": {"range_across_methods_as_percent_of_their_mean": 3, "it_is": "above the bulk's in every method"}, "[1-10]": {"range_across_methods_as_percent_of_their_mean": 3, "it_is": "below the bulk's in every method"}}, "inside_the_film": {"about": "In r²SCAN. The shares of the conductance along [001] weigh each state by its projections on the atoms' spheres, which favour d orbitals.", "layers": 9, "spacings_of_the_top_layers_in_the_bulk_and_here_A": [[2.105, 2.109], [2.105, 2.102], [2.105, 2.105]], "percent_of_the_conductance_by_layer_from_the_top": [["AlRh", 18.1], ["AlRh", 11.0], ["AlRh", 8.9], ["AlRh", 7.9], ["AlRh", 8.1], ["AlRh", 7.9], ["AlRh", 8.9], ["AlRh", 11.0], ["AlRh", 18.1]]}, "structure_in_r²SCAN": {"repeat_A": [[2.9774, 0.0, 0.0], [0.0, 4.2107, 0.0]], "currents'_directions": {"[001]": [1.0, 0.0, 0.0], "[1-10]": [0.0, 1.0, 0.0]}, "atoms_A": [["Al", 1.489, 2.105, 7.394], ["Rh", 0.0, 0.0, 7.57], ["Al", 1.489, 0.0, 9.549], ["Rh", 0.0, 2.105, 9.632], ["Al", 1.489, 2.105, 11.679], ["Rh", 0.0, 0.0, 11.706], ["Al", 1.489, 0.0, 13.788], ["Rh", 0.0, 2.105, 13.806], ["Al", 1.489, 2.105, 15.9], ["Rh", 0.0, 0.0, 15.9], ["Al", 1.489, 0.0, 18.012], ["Rh", 0.0, 2.105, 17.994], ["Al", 1.489, 2.105, 20.121], ["Rh", 0.0, 0.0, 20.094], ["Al", 1.489, 0.0, 22.251], ["Rh", 0.0, 2.105, 22.168], ["Al", 1.489, 2.105, 24.406], ["Rh", 0.0, 0.0, 24.23]]}, "run_times": ["r²SCAN relaxation of a bulk crystal, in VASP, 2 runs (2 atoms): 19 to 41 s each on 16 vCPUs (AMD EPYC, Intel Xeon).", "r²SCAN bands of a bulk crystal, in VASP (2 atoms): 330 s on 16 vCPUs (AMD EPYC).", "PBEsol relaxation of a bulk crystal, in VASP, 2 runs (2 atoms): 8 to 13 s each on 16 vCPUs (AMD EPYC).", "PBEsol bands of a bulk crystal, in VASP (2 atoms): 99 s on 16 vCPUs (AMD EPYC).", "RPBE relaxation of a bulk crystal, in VASP, 2 runs (2 atoms): 7 to 17 s each on 16 vCPUs (Intel Xeon).", "RPBE bands of a bulk crystal, in VASP (2 atoms): 109 s on 16 vCPUs (AMD EPYC).", "PBEsol bands with spin–orbit coupling of a bulk crystal, in VASP (2 atoms): 433 s on 16 vCPUs (AMD EPYC).", "PBEsol relaxation of a film, in VASP, 2 runs (18 atoms): 499 to 844 s each on 16 vCPUs (AMD EPYC, Intel Xeon).", "r²SCAN relaxation of a film, in VASP (18 atoms): 1,332 s on 16 vCPUs (Intel Xeon).", "r²SCAN single point of a film, in VASP, 2 runs (18 atoms): 1,571 to 1,909 s each on 16 vCPUs (AMD EPYC).", "r²SCAN bands of a film, in VASP (18 atoms): 3,952 s on 16 vCPUs (AMD EPYC).", "r²SCAN single point of a bulk crystal, in VASP (2 atoms): 133 s on 16 vCPUs (Intel Xeon).", "PBEsol bands of a film, in VASP (18 atoms): 1,186 s on 16 vCPUs (AMD EPYC).", "PBEsol single point of a bulk crystal, in VASP (2 atoms): 116 s on 16 vCPUs (Intel Xeon).", "RPBE bands of a film, in VASP (18 atoms): 1,033 s on 16 vCPUs (Intel Xeon).", "RPBE single point of a bulk crystal, in VASP (2 atoms): 53 s on 16 vCPUs (Intel Xeon).", "PBEsol bands with spin–orbit coupling of a film, in VASP (18 atoms): 5,213 s on 16 vCPUs (AMD EPYC)."]}